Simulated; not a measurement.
{"formula": "BaRhRuO6", "space_group": "P312", "property": "altermagnetism and spin splitting", "method": {"name": "r²SCAN", "program": "dft", "known_error": "Its classing of a given order agreed with a second analysis for all 137 antiferromagnets in our tests, so it is as sure as the calculated order and structure."}, "notes": ["The remaining notes are on the crystal's structure and ground state.", "The ground state leaves out spin–orbit coupling, which is strong on Rh and Ru, and can change or remove the moments, and with them the order and any gap.", "r²SCAN can choose the wrong magnetic order, or give one to a crystal that really has none."], "caution": "The crystal's structure or ground state is in some doubt; see the notes after the results.", "structure": {"cell": {"a": 5.246, "c": 5.595}, "sites": [["Ba", "1a", 0, 0, 0], ["Rh", "1d", "1/3", "2/3", 0.5], ["Ru", "1f", "2/3", "1/3", 0.5], ["O", "6l", 0.3936, 0.0052, 0.3091]], "relaxed_in": "r²SCAN", "starting_structure": "a calculated one from the Alexandria database"}, "values": {"is_altermagnet": false, "largest_spin_moment_within_a_sphere_μB": 1.11}, "ground_state": {"method": "r²SCAN", "program": "dft", "energy_above_hull_meV_per_atom": 21, "magnetic_order": "antiferromagnetic"}, "notes_on_the_results": {"notes": ["In the calculated order, spins are opposed in all of the Rh–Ru pairs at 3.03 Å. The real crystal's pattern can be another.", "It isn't an altermagnet, since a translation takes one spin's atoms to the other's, which makes the two spins' bands the same at every k-point. None of the orders that were searched is one.", "The remaining notes are on the crystal's structure and ground state.", "Without a U, the gap in r²SCAN of a compound with moments on an open d shell can be several times too narrow."]}}